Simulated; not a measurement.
{"formula": "CaMnGeO4", "space_group": "Pnma", "property": "lattice thermal conductivity", "of": {"temperature_K": 600}, "method": {"name": "the phonons' Boltzmann equation with three-phonon, four-phonon and isotope scattering but none by spins, and wave-like tunnelling between branches, on forces from r²SCAN+U", "program": "The DFT code, phono3py 4.13 and FourPhonon 1.3, with our own scripts for the force constants", "known_error": "In our test of r²SCAN near 300 K on 7 crystals with such strongly damped phonons, it was typically a factor of 1.4 from the measured value, and mostly too low. None of those was a metal or a magnet, or held hydrogen."}, "notes": ["The crystal is taken as perfectly ordered, and any mixing of its elements on one kind of site, as in a solid solution, would usually lower the conductivity, and greatly if their masses differ widely.", "The conductivity is a mean over directions, for the perfect lattice as it is at 0 K, whether or not that survives to this temperature.", "The force constants were fitted to the forces in 50 randomly displaced supercells, with Born charges found by perturbation theory with PBEsol+U, on the crystal as relaxed in that, with a U of 3.9 eV on Mn.", "The forces are those of the antiferromagnetic state that was calculated, at 0 K. Heat that the spins carry is left out, and so is their scattering of phonons. That scattering would lower the lattice's part, above all where the spins are disordered. In our test at 300 K, MnF₂, MnO and MnTe, and NiO and Fe₂O₃ with a U, came out at 0.7 to 1.4 times their measured conductivities, but Cr₂O₃ at 3.4 times.", "The strongest bonds set the cubic forces' share, which says little of a loosely held atom.", "The carriers' medians are weighted by the heat that each mode carries, and that of the free path needn't be the product of the other two. These medians follow whichever modes still carry the heat, so more scattering can raise them.", "Branches are counted from the lowest at each wavevector.", "The phonons' mesh has 189 wavevectors, and a listed mode's share of the heat is that of all its equivalent wavevectors together. The modes nearest Γ also stand for the longer waves that the mesh misses, so their shares, and those of the lowest frequencies, depend on the mesh.", "Tunnelling between branches is in the conductivity, and is left out of the shares of the heat and of the medians.", "An element's sites are numbered in the order in which the structure lists them.", "The heat capacity and the diffusivity too are the vibrations' alone.", "Wavevectors q are in the reciprocal axes of the conventional cell.", "The remaining notes are on the crystal's structure and ground state.", "In our tests on oxides of divalent Mn or Ni, the gap in r²SCAN with a U was mostly too narrow, by up to 1.8 eV.", "r²SCAN+U can choose the wrong magnetic order, or give one to a crystal that really has none."], "caution": "Some of these results are doubtful; see the notes after them.", "values": {"conductivity_W_per_m_K": 2.8, "conductivity_by_axis_W_per_m_K": {"a": 2.1, "b": 3.0, "c": 3.3}, "isotopically_pure_conductivity_W_per_m_K": 2.8, "conductivity_in_100_nm_grains_W_per_m_K": 2.2, "conductivity_by_axis_within_one_100_nm_grain_W_per_m_K": {"a": 1.7, "b": 2.4, "c": 2.6}, "frequency_below_which_heat_is_carried_in_100_nm_grains_cm-1": {"50%": 69, "90%": 190}, "percent_of_heat_by_the_lowest_three_branches_in_100_nm_grains": 60, "lattice_thermal_diffusivity_mm2_per_s": 0.98, "isochoric_heat_capacity_MJ_per_m3_K": 2.86, "heat_carriers": {"median_free_path_nm": 19, "median_speed_km_per_s": 3.1, "median_lifetime_ps": 5.3, "percent_of_heat_capacity_that_carries_half_the_heat": 0.51}, "frequency_below_which_heat_is_carried_cm-1": {"50%": 55, "90%": 152}, "percent_of_heat_by_frequency_cm-1": {"0 to 50": 37, "50 to 100": 43, "100 to 150": 10, "150 to 200": 3, "200 to 250": 1, "250 to 300": 1, "over 300": 4}, "percent_of_heat_by_branch": {"1": 22, "2": 28, "3": 17, "4": 8, "5": 5, "6": 2, "7 to 84": 18}, "modes_that_carry_the_most_heat": [{"branch": 3, "at": "q = (0, 0, 1/9)", "equivalent_wavevectors": 2, "frequency_cm-1": 51, "speed_km_per_s": 7.0, "lifetime_ps": 16, "percent_of_heat": 6.3}, {"branch": 2, "at": "q = (0, 1/7, 1/9)", "equivalent_wavevectors": 4, "frequency_cm-1": 35, "speed_km_per_s": 3.4, "lifetime_ps": 30, "percent_of_heat": 5.0}, {"branch": 3, "at": "q = (0, 1/7, 0)", "equivalent_wavevectors": 2, "frequency_cm-1": 45, "speed_km_per_s": 6.0, "lifetime_ps": 15, "percent_of_heat": 4.5}, {"branch": 2, "at": "q = (1/3, 0, 1/9)", "equivalent_wavevectors": 4, "frequency_cm-1": 41, "speed_km_per_s": 3.2, "lifetime_ps": 20, "percent_of_heat": 3.9}, {"branch": 2, "at": "q = (1/3, 1/7, 1/9)", "equivalent_wavevectors": 8, "frequency_cm-1": 48, "speed_km_per_s": 3.1, "lifetime_ps": 11, "percent_of_heat": 3.3}, {"branch": 1, "at": "q = (0, 1/7, 0)", "equivalent_wavevectors": 2, "frequency_cm-1": 23, "speed_km_per_s": 3.2, "lifetime_ps": 37, "percent_of_heat": 3.0}, {"branch": 1, "at": "q = (1/3, 1/7, 0)", "equivalent_wavevectors": 4, "frequency_cm-1": 37, "speed_km_per_s": 2.9, "lifetime_ps": 15, "percent_of_heat": 2.5}, {"branch": 4, "at": "q = (1/3, 0, 0)", "equivalent_wavevectors": 2, "frequency_cm-1": 55, "speed_km_per_s": 5.0, "lifetime_ps": 7.5, "percent_of_heat": 2.4}], "heat_capacity_weighted_anharmonic_linewidth_percent_of_frequency": 5.6, "cubic_forces_at_classical_thermal_displacements_percent_of_harmonic": 23, "four_phonon_percent_of_heat_carrying_phonons_scattering": 10, "tunnelling_percent_of_conductivity": 21}, "structure": {"cell": {"a": 11.311, "b": 6.534, "c": 5.103}, "sites": [["Ca", "4c", 0.2238, 0.25, 0.4885], ["Mn", "4a", 0, 0, 0], ["Ge", "4c", 0.4131, 0.25, 0.9248], ["O", "4c", 0.053, 0.25, 0.7372], ["O", "4c", 0.4148, 0.25, 0.2662], ["O", "8d", 0.1545, 0.5368, 0.2729]], "relaxed_in": "r²SCAN+U (U = 1.7 eV on Mn)", "starting_structure": "a calculated one from the Materials Project"}, "ground_state": {"method": "r²SCAN+U", "program": "dft", "energy_above_hull_meV_per_atom": 0, "magnetic_order": "antiferromagnetic"}, "notes_on_the_results": {"notes": ["The conductivity would be 9% higher without four-phonon scattering, and unchanged in the relaxation-time approximation.", "Our own correction for the longest sound waves, which phono3py's mesh samples poorly, gives 14% of the conductivity.", "The grains' walls are taken to scatter every phonon. The conductivity in grains includes 0.58 W/(m K) of tunnelling, which was calculated again with the walls' scattering added to the modes' widths. The values by axis within one grain include tunnelling.", "Tunnelling isn't calculated again for the mean values without four-phonon scattering and with one isotope of each element, but is held at 0.58 W/(m K).", "By the fitted force constants, the lowest optical mode at Γ is 64 cm⁻¹, moving the atoms mostly along b, with 48% of its kinetic energy on Mn, 25% on Ge and 22% on O; and the lowest mode of the waves that double the cell, at q = (1/2, 0, 0), is 44 cm⁻¹, moving the atoms mostly along b, with 31% of its kinetic energy on Ge, 29% on Mn, 27% on O (12% on O3) and 14% on Ca. A mode can be low because its atoms are heavy, so these shares needn't show which atom is held most loosely.", "At 600 K its phonons are strongly damped. Heat then also shifts their frequencies, which is left out, and can change the value by a third or more.", "A separate calculation of its harmonic spectrum, by frozen waves, found no imaginary mode at its own wavevectors.", "The remaining notes are on the crystal's structure and ground state.", "In rougher runs, whose k-points may differ, another magnetic order lies only 1.8 meV per Mn above the one that is given, and has a gap in r²SCAN+U that is about 0.3 eV narrower."]}, "run_times": {"this_property": ["Drawing of randomly displaced supercells: 2 s on 4 vCPUs (AMD EPYC).", "r²SCAN+U single point, 54 runs (spin-polarised): from 13 s (84 atoms, 2 k-points) to 78 s (140 atoms, 6 k-points) on 16 vCPUs (AMD EPYC), summing to 27 min.", "PBEsol+U single point (28 atoms, 24 k-points, spin-polarised): 29 s on 4 vCPUs (AMD EPYC).", "PBEsol+U single point (28 atoms, 108 k-points, spin-polarised): 23 s on 16 vCPUs (AMD EPYC).", "PBEsol+U relaxation (28 atoms, 24 k-points, spin-polarised, 5 steps): 17 s on 16 vCPUs (AMD EPYC).", "PBEsol+U single point with band energies, 3 runs (28 atoms, 108 k-points, spin-polarised): from 25 s (bands at 20 k-points) to 33 s (bands at 76 k-points) on 16 vCPUs (AMD EPYC), summing to 88 s.", "PBEsol+U DFPT permittivity and Born charges with their ground state (28 atoms, 40 k-points, further k-points of its own for the field's response, spin-polarised): 1.7 min on 16 vCPUs (AMD EPYC).", "phono3py and FourPhonon, phonon Boltzmann transport with three-phonon scattering and randomly sampled four-phonon processes, after a fit of force constants to given forces (28 atoms, 189 three-phonon q-points): 6.0 min on 16 vCPUs (AMD EPYC).", "Together these used 10 vCPU-hours."]}}